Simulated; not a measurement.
{"formula": "TlMg4Mn6O15", "space_group": "R32", "property": "effective masses", "method": {"name": "r²SCAN+U without spin–orbit coupling or phonons, as the bare bands' conductivity masses, averaged over each edge's carriers at 300 K", "program": "The DFT code and BoltzTraP2 26.3.1", "known_error": "We have no test on magnets, whose masses depend strongly on the functional and the U."}, "notes": ["A carrier's mass is the harmonic mean over directions.", "The distance to the next band is the least at one k-point, among the states within 0.1 eV of the edge.", "A density-of-states mass is that of one band with both spins which would hold as many carriers.", "The moments are held in their order, which a real crystal may have lost at 300 K. Another order, even of nearly the same energy, can halve or double a heavy mass.", "These masses can depend strongly on the U, and with the same U two codes differed by a quarter in one of our tests. Real carriers in such a crystal may hop as small polarons, which are left out.", "Coordinates of k are in the reciprocal axes of the conventional cell.", "The remaining notes are on the crystal's structure and ground state.", "In our tests on oxides, the gap in r²SCAN with a U missed measured ones by 0.5 eV on average, and was about as often too wide as too narrow.", "r²SCAN+U can choose the wrong magnetic order, or give one to a crystal that really has none."], "caution": "Some of these results are doubtful; see the notes after them.", "structure": {"cell": {"a": 11.757, "c": 7.166}, "sites": [["Tl", "3a", 0, 0, 0], ["Mg", "3b", 0, 0, 0.5], ["Mg", "9e", 0.5013, 0, 0.5], ["Mn", "9e", 0.2526, 0, 0.5], ["Mn", "9e", 0.751, 0, 0.5], ["O", "9d", 0.2669, 0, 0], ["O", "9d", 0.4826, 0, 0], ["O", "9d", 0.7292, 0, 0], ["O", "18f", 0.0883, 0.1808, 0.6393]], "relaxed_in": "r²SCAN+U (U = 1.7 eV on Mn)", "starting_structure": "a guess, made by putting other elements into another crystal's structure, and relaxing or resizing it with learned potentials"}, "values": {"electron_mass_mₑ": 2.6, "electron_masses_by_direction_mₑ": {"in the ab plane": 3.2, "along c": 1.9}, "electron_density_of_states_mass_mₑ": 6.1, "effective_density_of_conduction_states_at_300_K_per_cm3": 3.8e+20, "conduction_bottom_at": "near k = (0.26, 0.43, 0.5)", "distance_to_the_next_conduction_band_of_its_spin_eV": 0.27, "distance_to_the_conduction_bottom_of_the_other_spin_eV": 1.28, "hole_mass_mₑ": 0.93, "hole_masses_by_direction_mₑ": {"in the ab plane": 0.98, "along c": 0.86}, "hole_density_of_states_mass_mₑ": 2.5, "effective_density_of_valence_states_at_300_K_per_cm3": 9.7e+19, "valence_top_at": "near k = (0, 0, 0.72)", "distance_to_the_next_valence_band_of_its_spin_eV": 0.03, "distance_to_the_valence_top_of_the_other_spin_eV": 1.41}, "ground_state": {"method": "r²SCAN+U", "program": "dft", "energy_above_hull_meV_per_atom": 0, "magnetic_order": "ferromagnetic"}, "notes_on_the_results": {"notes": ["HSE06 puts the conduction bottom near k = (0, 0, 0.72), so the electrons' masses may differ from these.", "The gap of these bands, 1.18 eV, is well under HSE06's, 2.28, but HSE06 can overstate the gaps of such compounds, so either may be the nearer."]}, "run_times": {"this_property": ["r²SCAN+U single point with band energies, 7 runs (26 atoms, 160 k-points, spin-polarised): from 34 s (bands at 2 k-points) to 8.6 min (bands at 259 k-points) on 16 vCPUs (Intel Xeon), summing to 21 min.", "BoltzTraP2, band interpolation and Boltzmann transport (26 atoms, 5 bands, 724 irreducible k-points): 15 s on 4 vCPUs (Intel Xeon).", "Together these used 5.7 vCPU-hours."]}}